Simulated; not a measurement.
{"formula": "GeNb2Te4", "space_group": "P2_1/c", "property": "point defect", "of": {"defect": "Br on Te's site", "site": ["Te", "4e", 0.3733, 0.7387, 0.1185]}, "method": {"name": "HSE06 supercell at one k-point, with the atoms held where r²SCAN+rVV10 left them after a search in PBEsol, and corrected for its size", "program": "VASP 6.6.1, with our DFT code for the band gap and the permittivities, our DFT code for the step to the valence-band top, and pydefect 0.10.1 for the correction", "known_error": "Twenty donors' levels were 0.13 eV from measured ones on average, but the eight deeper than 0.1 eV were 0.3 off and the worst 1.2; those tests had no host whose gap r²SCAN closes. Any check of this hybrid's levels against measurement, here or in the notes, used r²SCAN's step from the supercell's highest filled level to the valence-band top. None was repeated with the hybrid's own step, which is used here. That step is calculated in our DFT code, and is taken to be the same in VASP."}, "notes": ["Only the nearest neighbours are listed, so longer bonds may be left out."], "caution": "Some of these results are doubtful; see the notes after them.", "structure": {"cell": {"a": 6.483, "b": 7.947, "c": 15.053, "beta": 107.4}, "sites": [["Ge", "4e", 0.25, 0.1253, 0.2495], ["Nb", "4e", 0.144, 0.715, 0.7499], ["Nb", "4e", 0.3558, 0.0344, 0.7503], ["Te", "4e", 0.0564, 0.011, 0.3813], ["Te", "4e", 0.1266, 0.5112, 0.3819], ["Te", "4e", 0.3733, 0.7387, 0.1185], ["Te", "4e", 0.4447, 0.241, 0.1182]], "relaxed_in": "r²SCAN+rVV10", "starting_structure": "a calculated one from the Materials Project"}, "values": {"host_band_gap_eV": 0.24, "stable_charges": [1, 0], "further_charges_may_be_stable": true, "transition_levels": [{"charges": "+1/0", "above_valence_band_eV": null, "below_conduction_band_eV": null}]}, "ground_state": {"method": "r²SCAN+rVV10", "program": "our DFT code", "energy_above_hull_meV_per_atom": 0, "magnetic_order": "none"}, "notes_on_the_results": {"notes": ["Charges from +1 to −1 were calculated, in a supercell of 56 atoms whose images lie 10.3 Å apart. There, at one mean-value k-point, away from Γ, VASP relaxed twelve defect structures with PBEsol, and then, with r²SCAN+rVV10, the best at each charge that the defect held. A relaxation stops, often at its first step in the second functional, once it is predicted to gain under 4 meV more in the first or 8 meV in the second, and that gain is counted. One that runs out of steps may have up to 50 meV left. The size correction (after Kumagai and Oba) uses a static permittivity of 10 to 24 by axis, from our DFT code's perturbation theory with r²SCAN. That functional gives this crystal a direct gap of only 0.33 eV, so the permittivity is a rough one, from a coarse k-mesh that avoids the points of high symmetry. Of three sites it is on the one that is lowest at a charge of +1, by 0.00 and 0.01 eV in PBEsol. Its other charges were started only there, and on another site its levels may differ. Of the four sites that Te has, only three were calculated.", "VASP then ran HSE06 on three of the defect's structures and on the perfect cell, with the atoms held. Those are the states that were stable in r²SCAN or might become so, and the hybrid hasn't tested any other charge. The valence-band top is the perfect cell's highest level, moved by HSE06's own step from its k-point to the true top, and the gap of 0.2 eV is HSE06's by our DFT code. Spin–orbit coupling is left out, and may narrow that gap by up to a few tenths of an eV. The step from the perfect cell's highest filled level to the valence-band top is 0.44 eV, by two HSE06 runs in our DFT code on r²SCAN+rVV10's structures: the perfect supercell at its one k-point, and the crystal's own cell on a k-mesh. Having only one k-point shifts that level, usually downwards through the exact exchange, and counting the step from it cancels that error.", "A carrier is widely spread in the hybrid. In so small a cell its exchange with itself and the size correction then make its level too deep, so that isn't settled.", "As the Fermi level rises through the gap, the defect's charge goes from +1 to 0. (+1/0) isn't settled, and came out 0.05 eV above the valence-band top and 0.19 eV below the conduction-band bottom. No negative state was found to be stable in the gap (though the crossing (0/−1) lies only 0.11 eV inside the conduction band).", "Counting from the valence-band top, the study from r²SCAN+rVV10's energies, in the same gap, has (+1/0) at 0.13 eV.", "At a charge of +1, it has 3 Nb at 2.69 to 2.86 Å, 1 Ge at 2.88 Å and 1 Te at 3.26 Å, where Te had 1 Ge at 2.80 Å, 3 Nb at 2.83 to 2.97 Å and 1 Te at 3.32 Å. At a charge of 0, with one unpaired electron and 50% of the atoms' spin on four Nb, it has 3 Nb at 2.69 to 2.87 Å, 1 Ge at 2.89 Å and 1 Te at 3.26 Å, where Te had 1 Ge at 2.80 Å, 3 Nb at 2.83 to 2.97 Å and 1 Te at 3.32 Å.", "At a charge of 0 a carrier has a wide orbital, which in so small a cell gains up to 0.09 eV too much by exchange with itself, so it may be bound that much less.", "At a charge of −1 the extra electrons spread widely from each of the search's usual starting structures that settled in PBEsol, whose conduction band lies too low. So four distorted starting structures were relaxed again at a k-point where that band lies 0.36 eV higher. The lowest structure that kept those electrons localised wasn't the best at that charge back at the usual k-point. A DX centre isn't ruled out.", "The remaining notes are on the crystal's structure and ground state.", "The ground state's band edges weren't searched for again with spin–orbit coupling, so its gap with that may be too wide.", "In r²SCAN+rVV10, a gap as narrow as this crystal's is often half the real one, or less."]}, "run_times": {"this_property": ["Our DFT code, r²SCAN single point, 2 runs (28 atoms): 11 s (18 k-points) and 24 s (60 k-points) on 16 vCPUs.", "Our DFT code, r²SCAN single point with band energies, 2 runs (28 atoms, 36 k-points): 84 s (bands at 14 k-points) and 2.0 min (bands at 92 k-points) on 4 vCPUs (Intel Xeon).", "Our DFT code, HSE06 single point with band energies, 2 runs (28 atoms, 16 k-points): 5.4 min (bands at 1 k-point) and 6.4 min (bands at 5 k-points) on 32 vCPUs (AMD EPYC).", "Our DFT code, HSE06 single point (28 atoms, 16 k-points): 6.3 min on 32 vCPUs (AMD EPYC).", "Our DFT code, r²SCAN single point with band energies (28 atoms, 30 k-points, bands at 4 k-points): 15 s on 16 vCPUs (AMD EPYC).", "Our DFT code, r²SCAN DFPT permittivity and Born charges with their ground state (28 atoms, 18 k-points): 22 min on 16 vCPUs (AMD EPYC).", "Our DFT code, r²SCAN DFPT Γ-point phonons with their ground state (28 atoms, 18 k-points): 3.6 h on 16 vCPUs (AMD EPYC).", "pydefect, finite-size charge corrections, 15 runs: 2 to 3 s each on 4 vCPUs (AMD EPYC), summing to 40 s.", "Our DFT code, HSE06 single point of the perfect supercell for the step to the valence-band top (56 atoms, 1 k-point): 13 s on 16 vCPUs (Intel Xeon).", "Our DFT code, HSE06 single point with band edges for the step to the valence-band top (28 atoms, 32 k-points): 32 s on 16 vCPUs (Intel Xeon).", "Its runs, timed or not, include those on the perfect crystal, and the semilocal search for the defect's structures."]}}